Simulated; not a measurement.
{"material": "amorphous Sc₂O₃ on InGaSb₂", "family": "amorphous insulators on silicon, germanium and other cubic channels", "design": {"channel": "InGaSb2", "host": "Sc", "guest": null, "share": 0.1, "nitrogen": 0}, "what": "one periodic stack of amorphous Sc₂O₃ and InGaSb₂(001), with two interfaces", "formula": "Ga24In24Sc70O117Sb40", "method": "A stack is periodic, with two abrupt interfaces on InGaSb₂(001), and has no native oxide, interlayer, hydrogen or fixed charge. Both of the channel's faces end in Ga and In. The insulator has just enough extra anions to take the electrons of the faces' cut bonds. The channel is an unstrained, ordered cell of eight atoms, and not a random alloy. The insulator was melted and quenched between the faces by the learned potential PET-MAD, with every mass set to 25 u, under restraints that keep the channel whole, its back bonds free of anions, the anions apart and the film unpolarised. Then r²SCAN relaxed it for up to about eight steps at one k-point, with the channel's inner planes held, and lined up the two sides by the potentials at their atoms. The insulator's edges are medians over 6 cells of the glass alone, which PET-MAD quenched and r²SCAN relaxed. They are from PBE0 with 1/ε∞ of exact exchange, in one snapshot of PET-MAD's zero-point and 300 K vibrations. The channel's edges are HSE06's at r²SCAN's lattice, with the valence edge raised as spin–orbit coupling raises r²SCAN's. The code is our DFT code, but for the channel's lattice and spin–orbit shift and the glass's ε∞, which are VASP's.", "check_against_measurements": {"summary": "This method failed its check, against internal photoemission from one group on 12 channels and photoemission from seven groups on silicon. Between channels, a change in the insulator's conduction edge over the channel's valence edge was 0.68 eV off (root mean square), where 0.5 was allowed and predicting no change gives 0.70. A change of insulator was 0.69 eV off for electrons, against 0.64, and 0.87 for holes, against 0.92. Without silica, both were about twice as far off as predicting no change. Against internal photoemission, the conduction edges of insulators other than silica lay 0.5 eV too low on silicon, on average, and 0.5 eV too high on germanium. Barriers for holes were 0.7 eV too high on average, and Al₂O₃'s and HfO₂'s on silicon 0.9 to 2.3 eV too high. Nine of the alloy channels weren't compared, SiGe among them. The channel's gap, which the barrier for electrons subtracts, is unchecked, as are the density, the permittivity and the bonds.", "properties": {}}, "caveats": ["The potential feels no long-range field, and it sets where the ions near the interface end up, and so the interface's dipole. Melting eight pairs again in r²SCAN moved their mean barriers by up to 0.7 eV, and the standard errors leave that out.", "A stack has a gap if r²SCAN gives it over 0.3 eV at its one k-point. The others are averaged in, and the mean is unsound if they are the majority.", "By our own rule, a cell is partly crystallised if its cations' strongest Bragg peak is over half a perfect crystal's. Glassy ones have 0.15 to 0.4 of it, and some lie between.", "The hybrid's gaps of these glasses can miss those of real films by about 2 eV either way. Silica's is 9.9 eV against a measured 8.9 (Afanas'ev and Stesmans, 2000)."], "caution": "Some of these results are doubtful; see the notes after them.", "this_stack": {"electron_barrier_ev": 2.944, "hole_barrier_ev": 2.713, "r2scan_gap_at_one_k_point_ev": 1.049}, "mean_of_all_stacks": {"electron_barrier_ev": 2.863, "hole_barrier_ev": 2.794, "percent_with_a_gap": 90.0}, "partly_crystallised": false, "strongest_bragg_peak_of_the_cations": 0.171, "mean_atom_of_the_channel_faces": {"bonds_to_insulator_anions": 2.062, "bonds_to_insulator_cations": 0.188, "bonds_along_the_face": 0.0, "share_with_under_four_bonds": 0.062}, "largest_force_left_ev_angstrom": 0.096, "quench_ps": 13.8, "structure_from_learned_potential": {"lattice_angstrom": [[12.697, 0.0, 0.0], [0.0, 12.697, 0.0], [0.0, 0.0, 33.973]], "sites_fractional": [["Ga", 0.9668, 0.9602, 0.4644], ["In", 0.2757, 0.2933, 0.46], ["Ga", 0.9638, 0.492, 0.4653], ["In", 0.2135, 0.7803, 0.4936], ["Ga", 0.5056, 0.0458, 0.4701], ["In", 0.7387, 0.2436, 0.4645], ["Ga", 0.4655, 0.5046, 0.4681], ["In", 0.7481, 0.7579, 0.4578], ["Sb", 0.1053, 0.3841, 0.4218], ["Sb", 0.381, 0.136, 0.4177], ["Sb", 0.1155, 0.8621, 0.4231], ["Sb", 0.3662, 0.6518, 0.4267], ["Sb", 0.6048, 0.382, 0.4242], ["Sb", 0.8839, 0.1214, 0.4219], ["Sb", 0.5939, 0.8827, 0.424], ["Sb", 0.8758, 0.6237, 0.4133], ["Ga", 0.9993, 0.2483, 0.3747], ["In", 0.2466, 0.9953, 0.3751], ["Ga", 0.0013, 0.7472, 0.3719], ["In", 0.2547, 0.5109, 0.3769], ["Ga", 0.5041, 0.2548, 0.3727], ["In", 0.7435, 0.9956, 0.3763], ["Ga", 0.493, 0.7457, 0.3755], ["In", 0.7408, 0.4916, 0.3727], ["Sb", 0.1164, 0.125, 0.327], ["Sb", 0.3836, 0.375, 0.327], ["Sb", 0.1164, 0.625, 0.327], ["Sb", 0.3836, 0.875, 0.327], ["Sb", 0.6164, 0.125, 0.327], ["Sb", 0.8836, 0.375, 0.327], ["Sb", 0.6164, 0.625, 0.327], ["Sb", 0.8836, 0.875, 0.327], ["Ga", 0.0, 0.0, 0.2803], ["In", 0.25, 0.25, 0.2803], ["Ga", 0.0, 0.5, 0.2803], ["In", 0.25, 0.75, 0.2803], ["Ga", 0.5, 0.0, 0.2803], ["In", 0.75, 0.25, 0.2803], ["Ga", 0.5, 0.5, 0.2803], ["In", 0.75, 0.75, 0.2803], ["Sb", 0.1164, 0.375, 0.2336], ["Sb", 0.3836, 0.125, 0.2336], ["Sb", 0.1164, 0.875, 0.2336], ["Sb", 0.3836, 0.625, 0.2336], ["Sb", 0.6164, 0.375, 0.2336], ["Sb", 0.8836, 0.125, 0.2336], ["Sb", 0.6164, 0.875, 0.2336], ["Sb", 0.8836, 0.625, 0.2336], ["Ga", 0.0, 0.25, 0.1869], ["In", 0.25, 0.0, 0.1869], ["Ga", 0.0, 0.75, 0.1869], ["In", 0.25, 0.5, 0.1869], ["Ga", 0.5, 0.25, 0.1869], ["In", 0.75, 0.0, 0.1869], ["Ga", 0.5, 0.75, 0.1869], ["In", 0.75, 0.5, 0.1869], ["Sb", 0.1164, 0.125, 0.1402], ["Sb", 0.3836, 0.375, 0.1402], ["Sb", 0.1164, 0.625, 0.1402], ["Sb", 0.3836, 0.875, 0.1402], ["Sb", 0.6164, 0.125, 0.1402], ["Sb", 0.8836, 0.375, 0.1402], ["Sb", 0.6164, 0.625, 0.1402], ["Sb", 0.8836, 0.875, 0.1402], ["Ga", 0.0054, 0.0001, 0.0927], ["In", 0.2507, 0.2484, 0.0909], ["Ga", 0.0088, 0.4962, 0.0921], ["In", 0.2561, 0.7424, 0.0916], ["Ga", 0.5052, 0.9988, 0.0917], ["In", 0.7533, 0.2438, 0.0943], ["Ga", 0.4924, 0.5121, 0.0944], ["In", 0.7588, 0.7408, 0.0925], ["Sb", 0.1259, 0.3798, 0.0416], ["Sb", 0.3938, 0.1301, 0.0425], ["Sb", 0.1333, 0.881, 0.0452], ["Sb", 0.3751, 0.6098, 0.0394], ["Sb", 0.6175, 0.3837, 0.0541], ["Sb", 0.8855, 0.1215, 0.0463], ["Sb", 0.6261, 0.8681, 0.0481], ["Sb", 0.9044, 0.6281, 0.0423], ["Ga", 0.9897, 0.2578, 0.0004], ["In", 0.3003, 0.9681, 0.9959], ["Ga", 0.0054, 0.7784, 0.9962], ["In", 0.277, 0.4553, 0.9807], ["Ga", 0.5095, 0.2748, 0.0024], ["In", 0.791, 0.9606, 0.0024], ["Ga", 0.4898, 0.7552, 0.0026], ["In", 0.7949, 0.4527, 0.0139], ["O", 0.9686, 0.9898, 0.9084], ["Sc", 0.6946, 0.6085, 0.7617], ["Sc", 0.7818, 0.9885, 0.8987], ["Sc", 0.8943, 0.7416, 0.6788], ["Sc", 0.826, 0.5256, 0.53], ["O", 0.2485, 0.6432, 0.5248], ["O", 0.9667, 0.113, 0.8446], ["Sc", 0.931, 0.187, 0.7405], ["Sc", 0.7223, 0.7661, 0.8485], ["Sc", 0.4265, 0.1429, 0.6577], ["O", 0.9617, 0.0355, 0.7193], ["Sc", 0.232, 0.8983, 0.8196], ["Sc", 0.1284, 0.1083, 0.517], ["Sc", 0.4349, 0.7622, 0.8137], ["O", 0.2227, 0.034, 0.8528], ["Sc", 0.109, 0.9146, 0.5659], ["Sc", 0.958, 0.4631, 0.7075], ["O", 0.6419, 0.7258, 0.7225], ["Sc", 0.7628, 0.3598, 0.7757], ["O", 0.462, 0.8183, 0.7515], ["O", 0.7838, 0.6714, 0.5084], ["Sc", 0.4336, 0.327, 0.9139], ["Sc", 0.3908, 0.3928, 0.6187], ["O", 0.7818, 0.1431, 0.6996], ["O", 0.8076, 0.1955, 0.7786], ["Sc", 0.1014, 0.6568, 0.6544], ["Sc", 0.9962, 0.9505, 0.8488], ["Sc", 0.1548, 0.1633, 0.8284], ["Sc", 0.2209, 0.0493, 0.6459], ["O", 0.2761, 0.747, 0.8024], ["O", 0.7072, 0.0121, 0.5767], ["O", 0.0873, 0.7574, 0.9501], ["O", 0.4943, 0.1186, 0.7098], ["Sc", 0.3991, 0.0769, 0.7962], ["Sc", 0.8129, 0.9882, 0.7083], ["O", 0.0721, 0.1139, 0.6501], ["O", 0.8627, 0.4066, 0.4912], ["Sc", 0.9072, 0.4254, 0.9224], ["Sc", 0.5405, 0.3699, 0.705], ["O", 0.759, 0.9465, 0.7623], ["O", 0.7673, 0.7312, 0.7909], ["Sc", 0.5903, 0.9655, 0.6191], ["O", 0.3956, 0.9141, 0.8299], ["Sc", 0.8249, 0.9195, 0.5988], ["O", 0.4838, 0.5465, 0.52], ["O", 0.973, 0.3204, 0.8916], ["Sc", 0.6557, 0.1214, 0.5391], ["O", 0.8508, 0.9214, 0.6574], ["O", 0.679, 0.6268, 0.872], ["Sc", 0.5537, 0.9593, 0.8542], ["Sc", 0.5496, 0.5471, 0.5751], ["Sc", 0.6433, 0.4344, 0.8658], ["O", 0.1555, 0.3372, 0.8278], ["Sc", 0.8315, 0.2627, 0.6605], ["O", 0.1523, 0.9646, 0.692], ["O", 0.7907, 0.5064, 0.73], ["O", 0.689, 0.3433, 0.6598], ["O", 0.7671, 0.6565, 0.6538], ["O", 0.1932, 0.5913, 0.8611], ["O", 0.3663, 0.9812, 0.6683], ["O", 0.4232, 0.4019, 0.7459], ["Sc", 0.4747, 0.6761, 0.7272], ["Sc", 0.2241, 0.5996, 0.8033], ["O", 0.1884, 0.3198, 0.7249], ["Sc", 0.4041, 0.1982, 0.5491], ["O", 0.0757, 0.1684, 0.7715], ["Sc", 0.9797, 0.1598, 0.9045], ["Sc", 0.113, 0.0129, 0.7474], ["Sc", 0.8109, 0.1674, 0.8364], ["O", 0.982, 0.9785, 0.5989], ["O", 0.4499, 0.0507, 0.521], ["Sc", 0.1307, 0.2784, 0.6719], ["O", 0.8533, 0.8801, 0.8455], ["Sc", 0.2814, 0.4528, 0.7219], ["Sc", 0.3543, 0.9712, 0.5637], ["O", 0.8592, 0.78, 0.5738], ["O", 0.3823, 0.5438, 0.5945], ["O", 0.0932, 0.3051, 0.6094], ["O", 0.7201, 0.3014, 0.8356], ["O", 0.0856, 0.4458, 0.6709], ["O", 0.192, 0.3453, 0.9453], ["Sc", 0.5014, 0.4738, 0.79], ["Sc", 0.5525, 0.6449, 0.9043], ["Sc", 0.136, 0.6306, 0.9144], ["Sc", 0.5992, 0.2732, 0.6177], ["O", 0.0757, 0.7704, 0.5382], ["Sc", 0.6185, 0.1433, 0.7452], ["O", 0.0304, 0.9889, 0.512], ["Sc", 0.002, 0.4418, 0.6195], ["O", 0.4954, 0.3626, 0.8334], ["Sc", 0.4702, 0.9559, 0.7144], ["O", 0.9102, 0.4384, 0.5691], ["Sc", 0.3274, 0.3468, 0.824], ["O", 0.5272, 0.6293, 0.7811], ["Sc", 0.8935, 0.2967, 0.5465], ["O", 0.2701, 0.1912, 0.6606], ["Sc", 0.132, 0.3719, 0.8892], ["O", 0.8756, 0.225, 0.6036], ["O", 0.5626, 0.7343, 0.9545], ["O", 0.0341, 0.2269, 0.5366], ["Sc", 0.7344, 0.6875, 0.5955], ["O", 0.2506, 0.7074, 0.6435], ["O", 0.5913, 0.8244, 0.8214], ["O", 0.6685, 0.4806, 0.8005], ["O", 0.2708, 0.5693, 0.9342], ["O", 0.6892, 0.8355, 0.6166], ["O", 0.3165, 0.4546, 0.6638], ["Sc", 0.3277, 0.5074, 0.5378], ["O", 0.3024, 0.2001, 0.8084], ["O", 0.3554, 0.1839, 0.9198], ["Sc", 0.0133, 0.9548, 0.6635], ["O", 0.7109, 0.5482, 0.5676], ["O", 0.9027, 0.8635, 0.9783], ["Sc", 0.3488, 0.8413, 0.6395], ["O", 0.8159, 0.1554, 0.9043], ["O", 0.4547, 0.8921, 0.598], ["O", 0.1516, 0.0815, 0.5717], ["O", 0.8976, 0.8287, 0.7249], ["O", 0.626, 0.2357, 0.9752], ["O", 0.4336, 0.8808, 0.9825], ["O", 0.0456, 0.1757, 0.9609], ["O", 0.5808, 0.2845, 0.8962], ["Sc", 0.7297, 0.5027, 0.6743], ["O", 0.2577, 0.9977, 0.7733], ["O", 0.5224, 0.1853, 0.7867], ["O", 0.0252, 0.7929, 0.6509], ["O", 0.979, 0.5898, 0.5098], ["O", 0.3526, 0.5124, 0.8156], ["O", 0.4352, 0.6836, 0.8682], ["O", 0.686, 0.0705, 0.8518], ["Sc", 0.1043, 0.6028, 0.548], ["O", 0.6649, 0.8719, 0.8905], ["O", 0.4747, 0.9564, 0.9062], ["O", 0.3303, 0.3353, 0.5693], ["O", 0.8737, 0.4341, 0.6574], ["O", 0.2533, 0.2104, 0.5137], ["Sc", 0.0989, 0.3483, 0.7715], ["O", 0.5928, 0.9158, 0.6798], ["O", 0.7702, 0.2225, 0.5245], ["O", 0.4631, 0.0991, 0.8514], ["O", 0.4542, 0.7389, 0.6697], ["O", 0.2415, 0.9198, 0.5249], ["Sc", 0.0977, 0.9068, 0.9253], ["O", 0.3657, 0.1083, 0.5934], ["O", 0.5825, 0.5212, 0.701], ["O", 0.9415, 0.3653, 0.7606], ["O", 0.5039, 0.4946, 0.9001], ["O", 0.139, 0.203, 0.8892], ["O", 0.9681, 0.2709, 0.6916], ["Sc", 0.9187, 0.7535, 0.5214], ["O", 0.6324, 0.1104, 0.48], ["O", 0.3563, 0.4156, 0.4858], ["Sc", 0.3476, 0.5486, 0.8789], ["Sc", 0.1743, 0.3119, 0.5587], ["O", 0.4185, 0.36, 0.9719], ["O", 0.541, 0.4104, 0.6], ["O", 0.2347, 0.9147, 0.6061], ["O", 0.1633, 0.4979, 0.7645], ["O", 0.5562, 0.2256, 0.5596], ["O", 0.584, 0.6593, 0.6134], ["Sc", 0.0167, 0.143, 0.5983], ["O", 0.0437, 0.9201, 0.7922], ["O", 0.9829, 0.619, 0.6938], ["O", 0.3397, 0.6035, 0.716], ["Sc", 0.349, 0.046, 0.8912], ["O", 0.3112, 0.3864, 0.8807], ["Sc", 0.8766, 0.8521, 0.7801], ["O", 0.0605, 0.5864, 0.6043], ["Sc", 0.2037, 0.1901, 0.9416], ["Sc", 0.5728, 0.8956, 0.9431], ["Sc", 0.6159, 0.7551, 0.6624], ["O", 0.1679, 0.4569, 0.5425], ["Sc", 0.5723, 0.2142, 0.8398], ["O", 0.0383, 0.5117, 0.9152], ["Sc", 0.6279, 0.8518, 0.7645], ["O", 0.4751, 0.2953, 0.6563], ["O", 0.6467, 0.3094, 0.7414], ["Sc", 0.7083, 0.2606, 0.9292], ["O", 0.7513, 0.4122, 0.9106], ["O", 0.1161, 0.858, 0.8717], ["Sc", 0.3607, 0.6067, 0.6542], ["O", 0.7067, 0.9881, 0.9504], ["O", 0.8852, 0.351, 0.9765], ["O", 0.2268, 0.0064, 0.9404], ["O", 0.5706, 0.1182, 0.6307], ["O", 0.5502, 0.9948, 0.7656], ["O", 0.8725, 0.8583, 0.4804]]}, "structure_after_r2scan": {"lattice_angstrom": [[12.697, 0.0, 0.0], [0.0, 12.697, 0.0], [0.0, 0.0, 33.973]], "sites_fractional": [["Ga", 0.9628, 0.9598, 0.4639], ["In", 0.27, 0.2933, 0.4606], ["Ga", 0.9556, 0.4925, 0.4657], ["In", 0.2047, 0.7802, 0.4942], ["Ga", 0.5011, 0.0458, 0.4708], ["In", 0.7336, 0.2418, 0.4647], ["Ga", 0.4589, 0.5044, 0.4686], ["In", 0.7456, 0.7583, 0.4562], ["Sb", 0.0994, 0.3831, 0.4227], ["Sb", 0.3781, 0.1384, 0.4182], ["Sb", 0.1117, 0.8618, 0.423], ["Sb", 0.3641, 0.6533, 0.4267], ["Sb", 0.6004, 0.3813, 0.4251], ["Sb", 0.8807, 0.1227, 0.4219], ["Sb", 0.5889, 0.8817, 0.4244], ["Sb", 0.8735, 0.6243, 0.4123], ["Ga", 0.9971, 0.2471, 0.3743], ["In", 0.2456, 0.9948, 0.3759], ["Ga", 0.0008, 0.7466, 0.3715], ["In", 0.2517, 0.5092, 0.3779], ["Ga", 0.5032, 0.2542, 0.3727], ["In", 0.7414, 0.9943, 0.3769], ["Ga", 0.4919, 0.7439, 0.375], ["In", 0.7377, 0.4891, 0.3731], ["Sb", 0.1164, 0.125, 0.327], ["Sb", 0.3836, 0.375, 0.327], ["Sb", 0.1164, 0.625, 0.327], ["Sb", 0.3836, 0.875, 0.327], ["Sb", 0.6164, 0.125, 0.327], ["Sb", 0.8836, 0.375, 0.327], ["Sb", 0.6164, 0.625, 0.327], ["Sb", 0.8836, 0.875, 0.327], ["Ga", 0.0, 0.0, 0.2803], ["In", 0.25, 0.25, 0.2803], ["Ga", 0.0, 0.5, 0.2803], ["In", 0.25, 0.75, 0.2803], ["Ga", 0.5, 0.0, 0.2803], ["In", 0.75, 0.25, 0.2803], ["Ga", 0.5, 0.5, 0.2803], ["In", 0.75, 0.75, 0.2803], ["Sb", 0.1164, 0.375, 0.2336], ["Sb", 0.3836, 0.125, 0.2336], ["Sb", 0.1164, 0.875, 0.2336], ["Sb", 0.3836, 0.625, 0.2336], ["Sb", 0.6164, 0.375, 0.2336], ["Sb", 0.8836, 0.125, 0.2336], ["Sb", 0.6164, 0.875, 0.2336], ["Sb", 0.8836, 0.625, 0.2336], ["Ga", 0.0, 0.25, 0.1869], ["In", 0.25, 0.0, 0.1869], ["Ga", 0.0, 0.75, 0.1869], ["In", 0.25, 0.5, 0.1869], ["Ga", 0.5, 0.25, 0.1869], ["In", 0.75, 0.0, 0.1869], ["Ga", 0.5, 0.75, 0.1869], ["In", 0.75, 0.5, 0.1869], ["Sb", 0.1164, 0.125, 0.1402], ["Sb", 0.3836, 0.375, 0.1402], ["Sb", 0.1164, 0.625, 0.1402], ["Sb", 0.3836, 0.875, 0.1402], ["Sb", 0.6164, 0.125, 0.1402], ["Sb", 0.8836, 0.375, 0.1402], ["Sb", 0.6164, 0.625, 0.1402], ["Sb", 0.8836, 0.875, 0.1402], ["Ga", 0.005, 0.001, 0.0927], ["In", 0.2507, 0.2474, 0.0908], ["Ga", 0.0092, 0.4958, 0.0922], ["In", 0.2543, 0.743, 0.0911], ["Ga", 0.504, 0.9993, 0.0922], ["In", 0.7529, 0.244, 0.0945], ["Ga", 0.4923, 0.5126, 0.0944], ["In", 0.7585, 0.7406, 0.0926], ["Sb", 0.1239, 0.378, 0.0419], ["Sb", 0.3927, 0.1278, 0.0428], ["Sb", 0.1303, 0.8816, 0.045], ["Sb", 0.3729, 0.608, 0.0396], ["Sb", 0.6149, 0.3827, 0.0543], ["Sb", 0.8828, 0.1205, 0.0461], ["Sb", 0.6226, 0.8672, 0.0487], ["Sb", 0.9036, 0.6266, 0.0426], ["Ga", 0.9872, 0.2576, 0.0009], ["In", 0.2971, 0.9671, 0.9963], ["Ga", 0.001, 0.7778, 0.9964], ["In", 0.2731, 0.4517, 0.9814], ["Ga", 0.507, 0.2739, 0.0027], ["In", 0.7856, 0.9595, 0.0029], ["Ga", 0.4871, 0.7541, 0.0038], ["In", 0.7902, 0.4535, 0.0141], ["O", 0.9636, 0.9863, 0.909], ["Sc", 0.6856, 0.6064, 0.7616], ["Sc", 0.7752, 0.9853, 0.8985], ["Sc", 0.8844, 0.7414, 0.6788], ["Sc", 0.8162, 0.5247, 0.5295], ["O", 0.2402, 0.6425, 0.5244], ["O", 0.959, 0.1095, 0.8455], ["Sc", 0.9223, 0.1858, 0.7403], ["Sc", 0.7155, 0.7634, 0.8488], ["Sc", 0.4176, 0.1421, 0.6586], ["O", 0.9543, 0.0338, 0.7196], ["Sc", 0.228, 0.8963, 0.8213], ["Sc", 0.1202, 0.1103, 0.5165], ["Sc", 0.4301, 0.7592, 0.8146], ["O", 0.2201, 0.0339, 0.854], ["Sc", 0.1017, 0.9156, 0.5653], ["Sc", 0.9478, 0.4627, 0.7076], ["O", 0.6325, 0.7243, 0.7228], ["Sc", 0.7541, 0.3572, 0.7766], ["O", 0.4549, 0.8175, 0.752], ["O", 0.7768, 0.6707, 0.5066], ["Sc", 0.4264, 0.3252, 0.9145], ["Sc", 0.3818, 0.3936, 0.6194], ["O", 0.7776, 0.1439, 0.7005], ["O", 0.8006, 0.1944, 0.7796], ["Sc", 0.0908, 0.6542, 0.655], ["Sc", 0.9883, 0.948, 0.849], ["Sc", 0.149, 0.1615, 0.8289], ["Sc", 0.2125, 0.0511, 0.6453], ["O", 0.2725, 0.7456, 0.8036], ["O", 0.6975, 0.0129, 0.577], ["O", 0.0807, 0.7563, 0.95], ["O", 0.4871, 0.1167, 0.7104], ["Sc", 0.3909, 0.0761, 0.7974], ["Sc", 0.8057, 0.9872, 0.7081], ["O", 0.0635, 0.1129, 0.6496], ["O", 0.8536, 0.406, 0.4904], ["Sc", 0.9022, 0.4236, 0.9232], ["Sc", 0.5323, 0.3671, 0.7059], ["O", 0.7493, 0.9483, 0.7622], ["O", 0.7588, 0.7306, 0.791], ["Sc", 0.5822, 0.9658, 0.6195], ["O", 0.39, 0.9122, 0.8313], ["Sc", 0.816, 0.9199, 0.5983], ["O", 0.4755, 0.5457, 0.5205], ["O", 0.9661, 0.3162, 0.8935], ["Sc", 0.6422, 0.1212, 0.5395], ["O", 0.8436, 0.9217, 0.6571], ["O", 0.6722, 0.6236, 0.8725], ["Sc", 0.5476, 0.9579, 0.8548], ["Sc", 0.5407, 0.5483, 0.5757], ["Sc", 0.637, 0.4337, 0.8666], ["O", 0.147, 0.3338, 0.8291], ["Sc", 0.8241, 0.2629, 0.6605], ["O", 0.144, 0.9655, 0.6924], ["O", 0.7823, 0.5049, 0.7298], ["O", 0.6798, 0.3416, 0.6611], ["O", 0.7569, 0.6559, 0.6541], ["O", 0.1884, 0.5937, 0.8625], ["O", 0.3564, 0.9812, 0.6691], ["O", 0.4145, 0.4003, 0.7469], ["Sc", 0.4654, 0.6751, 0.7276], ["Sc", 0.2176, 0.5994, 0.8047], ["O", 0.1768, 0.3213, 0.7248], ["Sc", 0.3953, 0.1992, 0.5495], ["O", 0.0676, 0.1666, 0.7722], ["Sc", 0.973, 0.1559, 0.9053], ["Sc", 0.1038, 0.0113, 0.7481], ["Sc", 0.8035, 0.1655, 0.8371], ["O", 0.9733, 0.9775, 0.5983], ["O", 0.4508, 0.0523, 0.5226], ["Sc", 0.1213, 0.2789, 0.6715], ["O", 0.8446, 0.8788, 0.8464], ["Sc", 0.2735, 0.452, 0.7226], ["Sc", 0.3486, 0.971, 0.5641], ["O", 0.849, 0.7796, 0.5733], ["O", 0.3734, 0.5443, 0.595], ["O", 0.0845, 0.3052, 0.6095], ["O", 0.7124, 0.2997, 0.8364], ["O", 0.0746, 0.4479, 0.6705], ["O", 0.1878, 0.3402, 0.947], ["Sc", 0.4934, 0.4723, 0.7907], ["Sc", 0.5473, 0.6422, 0.9055], ["Sc", 0.1309, 0.6271, 0.9158], ["Sc", 0.5894, 0.2741, 0.6185], ["O", 0.0681, 0.7705, 0.5379], ["Sc", 0.6101, 0.1391, 0.7465], ["O", 0.0249, 0.9883, 0.5116], ["Sc", 0.992, 0.4411, 0.619], ["O", 0.4864, 0.3604, 0.8341], ["Sc", 0.4609, 0.9543, 0.7148], ["O", 0.8998, 0.4375, 0.5687], ["Sc", 0.3183, 0.3476, 0.8246], ["O", 0.5186, 0.6285, 0.7816], ["Sc", 0.8836, 0.2953, 0.5467], ["O", 0.2606, 0.1924, 0.6607], ["Sc", 0.1262, 0.3671, 0.8908], ["O", 0.8681, 0.2261, 0.6037], ["O", 0.5579, 0.7309, 0.9558], ["O", 0.0252, 0.2269, 0.5368], ["Sc", 0.7249, 0.689, 0.5958], ["O", 0.2398, 0.7066, 0.6442], ["O", 0.5856, 0.8242, 0.8217], ["O", 0.6598, 0.4794, 0.8012], ["O", 0.2653, 0.5654, 0.9355], ["O", 0.6818, 0.8363, 0.6172], ["O", 0.3058, 0.4547, 0.6644], ["Sc", 0.3193, 0.507, 0.5383], ["O", 0.2957, 0.2, 0.8095], ["O", 0.3495, 0.1828, 0.921], ["Sc", 0.0062, 0.9543, 0.6633], ["O", 0.7015, 0.5514, 0.5672], ["O", 0.8951, 0.8595, 0.9796], ["Sc", 0.3374, 0.8414, 0.6399], ["O", 0.8093, 0.1518, 0.9046], ["O", 0.4463, 0.8924, 0.5994], ["O", 0.1417, 0.0813, 0.571], ["O", 0.8858, 0.8289, 0.725], ["O", 0.6225, 0.2338, 0.9756], ["O", 0.4284, 0.878, 0.9838], ["O", 0.0394, 0.1722, 0.9621], ["O", 0.5737, 0.2841, 0.8968], ["Sc", 0.7204, 0.5012, 0.6744], ["O", 0.2477, 0.9976, 0.7753], ["O", 0.5143, 0.183, 0.7876], ["O", 0.0167, 0.7917, 0.6519], ["O", 0.9709, 0.5893, 0.5101], ["O", 0.346, 0.5128, 0.8171], ["O", 0.4307, 0.6822, 0.8696], ["O", 0.6791, 0.0678, 0.8525], ["Sc", 0.096, 0.6024, 0.5483], ["O", 0.6579, 0.8678, 0.8913], ["O", 0.4712, 0.9566, 0.9076], ["O", 0.3222, 0.3365, 0.5698], ["O", 0.8637, 0.433, 0.6573], ["O", 0.2467, 0.2105, 0.514], ["Sc", 0.09, 0.3465, 0.7724], ["O", 0.5838, 0.9151, 0.6802], ["O", 0.7588, 0.2222, 0.525], ["O", 0.4571, 0.0975, 0.8523], ["O", 0.4439, 0.7387, 0.6702], ["O", 0.2366, 0.9192, 0.5251], ["Sc", 0.0938, 0.9051, 0.9251], ["O", 0.3547, 0.1085, 0.5935], ["O", 0.5747, 0.5191, 0.7031], ["O", 0.933, 0.3642, 0.7607], ["O", 0.4976, 0.4927, 0.9006], ["O", 0.132, 0.1992, 0.8903], ["O", 0.9605, 0.2709, 0.6915], ["Sc", 0.9112, 0.7523, 0.5211], ["O", 0.6282, 0.1092, 0.4797], ["O", 0.3496, 0.416, 0.4858], ["Sc", 0.3421, 0.548, 0.8799], ["Sc", 0.1659, 0.3119, 0.5589], ["O", 0.4154, 0.3587, 0.9728], ["O", 0.5337, 0.414, 0.6027], ["O", 0.2266, 0.9166, 0.606], ["O", 0.1584, 0.4945, 0.7667], ["O", 0.546, 0.2292, 0.5605], ["O", 0.5745, 0.6614, 0.6137], ["Sc", 0.0079, 0.1421, 0.5977], ["O", 0.0305, 0.9183, 0.7921], ["O", 0.9723, 0.6191, 0.6946], ["O", 0.3303, 0.6026, 0.7165], ["Sc", 0.3451, 0.0449, 0.8924], ["O", 0.3032, 0.3857, 0.8816], ["Sc", 0.8667, 0.8529, 0.7801], ["O", 0.0496, 0.5861, 0.6043], ["Sc", 0.1973, 0.185, 0.9425], ["Sc", 0.5694, 0.8925, 0.9436], ["Sc", 0.6066, 0.7556, 0.6628], ["O", 0.1596, 0.4571, 0.5429], ["Sc", 0.5638, 0.2141, 0.8404], ["O", 0.0361, 0.5056, 0.916], ["Sc", 0.6194, 0.8509, 0.7643], ["O", 0.4651, 0.2945, 0.6569], ["O", 0.6374, 0.3067, 0.7428], ["Sc", 0.7017, 0.2578, 0.9287], ["O", 0.7459, 0.4092, 0.9114], ["O", 0.112, 0.8588, 0.8711], ["Sc", 0.3511, 0.6068, 0.6544], ["O", 0.7027, 0.9842, 0.951], ["O", 0.884, 0.3534, 0.9782], ["O", 0.2227, 0.0041, 0.9415], ["O", 0.5594, 0.1179, 0.6306], ["O", 0.5404, 0.9936, 0.7663], ["O", 0.8689, 0.8572, 0.4792]]}, "definitions": "The barrier for holes is the channel's valence edge less the insulator's, and that for electrons is the insulator's conduction edge less the channel's. By our own rule, the glass's valence edge passes over one filled level for every 20 anions, which in oxides usually puts it 0.2 to 0.7 eV under the highest, and with nitrogen can put it further. Its conduction edge passes over up to as many empty levels that are spread over fewer than ten atoms.", "notes_on_the_results": {"caveats": ["The channel has next to no gap in this calculation, and any that the real one has would lower the barrier for electrons."]}, "run_times": ["r²SCAN and HSE06 on the channel's crystal in our DFT code (8 atoms): 296 s on 16 vCPUs (Intel Xeon).", "melt, quench and vibrations of the glass with PET-MAD, 6 runs (105 atoms): 959 to 2,937 s each on 4 vCPUs (AMD EPYC, Intel Xeon).", "r²SCAN relaxation of the glass in our DFT code, 6 runs (105 atoms): 75 to 466 s each on 16 vCPUs (AMD EPYC, Intel Xeon).", "levels of the glass in our DFT code, once with HSE06 and twice with dielectric-dependent PBE0, 6 runs (105 atoms): 253 to 497 s each on 16 vCPUs (AMD EPYC).", "melt and quench of the insulator on the channel with PET-MAD, 10 runs (275 atoms): 616 to 1,248 s each on 16 vCPUs (AMD EPYC, Intel Xeon).", "r²SCAN relaxation of the stack in our DFT code, 10 runs (275 atoms): 329 to 1,040 s each on 16 vCPUs (AMD EPYC, Intel Xeon)."]}